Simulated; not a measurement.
{"formula": "Rb2GdF6", "space_group": "P-62m", "property": "optical response and colour of a metal", "method": {"name": "r²SCAN", "program": "dft", "known_error": "In our tests on 21 metals, its reflectance near 633 nm missed the measured one by 4 percentage points in the median, but by 19 to 28 in copper, TiN and AuAl₂, and in an earlier test by 38 in VN."}, "notes": ["The spectrum is that of independent particles, without local fields or spin–orbit coupling. The free electrons' damping isn't calculated, but taken as 0.1 eV. The transitions between bands are smeared by 0.1 eV, and their lifetimes, which would smooth peaks and dips, are left out.", "A reflectance is a flat surface's at normal incidence, and the colour is that of its mirror reflection in daylight. They and ε are means over polarisations. The film is free-standing and has that mean ε, and the sunlight is AM1.5G. The sphere is far smaller than the wavelength, and a value for a range is a mean over photon energy.", "The lowest plasmon is taken as the first energy at which ε₁ rises through zero with an ε₂ under 2, or under 5 if that zero is sharp. The strongest peak of energy loss can lie far higher.", "The remaining notes are on the crystal's structure and ground state.", "Without a U, r²SCAN can turn an insulating oxide or halide with moments into a metal.", "r²SCAN can choose the wrong magnetic order in a metal."], "caution": "The crystal's structure or ground state is in some doubt; see the notes after the results.", "structure": {"cell": {"a": 6.893, "c": 3.67}, "sites": [["Rb", "2c", "1/3", "2/3", 0], ["Gd", "1b", 0, 0, 0.5], ["F", "3f", 0.2205, 0, 0], ["F", "3g", 0.6663, 0, 0.5]], "relaxed_in": "r²SCAN", "starting_structure": "a calculated one from the Alexandria database"}, "values": {"unscreened_plasma_energy_of_free_electrons_eV": 0.71, "least_unscreened_plasma_energy_over_polarisations_eV": 0.31, "polarisation_of_plasmon_and_onset": "along c", "lowest_plasmon_eV": 0.89, "interband_onset_eV": null, "width_of_clear_window_above_plasmon_eV": 0.01, "reflectance_percent": {"450 nm": 3, "550 nm": 2, "633 nm": 1, "650 nm": 1}, "permittivity_at_633_nm": {"ε1": 1.6, "ε2": 0.04}, "interband_ε2": {"0.5 eV": 7.1, "0.75 eV": 4.1, "1 eV": 2.1, "1.25 eV": 0.94, "1.5 eV": 0.1, "2 eV": 0.03, "3 eV": 0.0, "5 eV": 0.0}, "colour_CIELAB": {"L*": 15, "a*": 0, "b*": -5, "C*": 5}, "sunlight_absorbed_by_an_opaque_piece_percent": 89, "daylight_through_a_10_nm_film_percent": 99, "width_of_hyperbolic_range_eV": 0.03, "absorption_of_a_small_sphere_in_water_um2_per_um3": {"400 to 700 nm": 0.48, "700 to 1350 nm": 6.8}, "mean_interband_ε2_from_800_to_2500_nm": 2.9}, "ground_state": {"method": "r²SCAN", "program": "dft", "energy_above_hull_meV_per_atom": 55, "magnetic_order": "ferromagnetic", "kind_of_order_is_decided_in_this_method": false}, "notes_on_the_results": {"notes": ["The free electrons' plasma energy is 0.71 eV (0.3 across c and 1.2 along c). The plasmon is given for light polarised along c, where the crystal conducts best. That polarisation's ε₁ first rises through zero at 0.42 eV, but with an ε₂ of 4.9 that is too damped to count as a plasmon. With such a loss a zero counts only if its width is under a fifth of its energy, and this one's width is 0.21 eV, which depends on the assumed damping. The lowest zero that is sharp, or has little loss, is the plasmon at 0.89 eV. By axis, the lowest plasmons are: 0.92 eV across c and 0.89 eV (a zero at 0.42 eV is too damped) along c.", "Up to 8 eV, the mean ε₂ of the transitions between bands has local peaks of 8.5 at 0.6 eV and 0.27 at 7.2 eV. For light polarised along c, the ε₂ of the transitions between bands is already over 1 at 0.3 eV, the lowest energy that is looked at, so no onset is given. But it falls under 1 higher up. Counting only energies below 5 eV, it stays there longest from 1.31 eV, and that stretch ends at 9.22 eV. It stays under 1 from the plasmon up to 0.90 eV, which is a clear window of 0.01 eV, less than the transitions are smeared by.", "Between 0.5 and 5 eV, a small sphere of it in water absorbs with its most prominent peak at 0.76 eV, where its cross-section for each volume is 22 μm² per μm³ and ε is −2.5 + 1.7i. The sphere's plasmon needs ε₁ near −3.5 and a small ε₂.", "From 0.3 eV, the lowest energy that is looked at, to 0.42 eV, ε₁ is negative for one polarisation and positive for another, and that is the widest of several such stretches. But to count as hyperbolic it has to be larger in size than ε₂ in both, and no such range is 0.05 eV wide. Within that stretch it comes nearest at 0.30 eV, where ε is 7.6 + 3.9i across c and −8.2 + 6.9i along c.", "These are the figures of the magnetic order that is given, and can change much with that order. The plasma energy and colour can be far off if the moments are false. Its free electrons move almost only along one direction. Such a metal often opens a gap by a Peierls distortion, which needs a larger cell or less symmetry than the relaxation allows. r²SCAN misplaces the f levels of Gd, so the transitions from or to them are unreliable.", "The remaining notes are on the crystal's structure and ground state.", "Another structure of this formula, one built by analogy with a form of Rb₂TbF₆, in space group C2/c, lies 12 meV per atom below the crystal.", "The magnetic order is undecided, since the lowest states are too close to rank with confidence."]}, "run_times": {"this_property": ["r²SCAN single point with independent-particle optics (9 atoms, 1,024 k-points, 101 bands, k·p interpolation between the k-points, spin-polarised): 59 s on 16 vCPUs (Intel Xeon)."]}}